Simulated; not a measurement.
{"formula": "CsMgF3", "space_group": "Pm-3m", "property": "electronic permittivity and Born charges", "method": {"name": "HSE06 perturbation theory, with the ions held, on the structure from r²SCAN", "program": "dft", "known_error": "In our tests of HSE06 on 19 crystals without moments, the electronic permittivity was typically 2% from the measured one, and at worst 35% too low."}, "notes": ["The indices and the reflectance, at normal incidence, hold well below the gap and above the vibrations, and the polarisability is by Clausius and Mossotti's relation.", "Tensors have x along a and y in the plane of a and b, and a Born tensor is that of the atom at its site's listed position, with a row for each direction of the field.", "The structure's stability wasn't tested in HSE06.", "The remaining notes are on the crystal's structure and ground state.", "A real form can lie above another if it is made at high pressure or temperature. DFT can also misrank two forms, as r²SCAN puts rutile above anatase, and hcp Co above bcc.", "The gap of a halide in r²SCAN is typically 25 to 35% too narrow, by our tests."], "caution": "The crystal's structure or ground state is in some doubt; see the notes after the results.", "structure": {"cell": {"a": 4.193}, "sites": [["Cs", "1a", 0, 0, 0], ["Mg", "1b", 0.5, 0.5, 0.5], ["F", "3c", 0, 0.5, 0.5]], "relaxed_in": "r²SCAN", "starting_structure": "a calculated one from the Materials Project"}, "values": {"electronic_permittivity": 2.33, "refractive_index": 1.53, "principal_refractive_indices": [1.527, 1.527, 1.527], "birefringence": 0.0, "reflectance_below_the_gap": 0.043, "electronic_polarisability_Å3_per_formula_unit": 5.41, "electronic_permittivity_tensor": [[2.33, 0, 0], [0, 2.33, 0], [0, 0, 2.33]], "born_charges_e": [{"site": "Cs", "mean": 1.41}, {"site": "Mg", "mean": 2.19}, {"site": "F", "mean": -1.2, "tensor": [[-1.24, 0, 0], [0, -1.18, 0], [0, 0, -1.18]]}]}, "ground_state": {"method": "r²SCAN", "program": "dft", "energy_above_hull_meV_per_atom": 48, "magnetic_order": "none"}, "notes_on_the_results": {"notes": ["The remaining notes are on the crystal's structure and ground state.", "Another structure of this formula, one from Alexandria in space group R-3m, lies 47 meV per atom below the crystal."]}, "run_times": {"this_property": ["HSE06 single point (5 atoms, 32 k-points): 3 s on 16 vCPUs (Intel Xeon).", "HSE06 DFPT permittivity and Born charges with their ground state (5 atoms, 32 k-points, further k-points of its own for the field's response): 14 s on 16 vCPUs (AMD EPYC).", "Together these used 4.5 vCPU-minutes."]}}